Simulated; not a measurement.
{"formula": "ZnGa3ON3", "space_group": "P1", "property": "elastic stiffness", "method": {"name": "r²SCAN, from the stresses under strains of about 1% with the atoms relaxed, at 0 K", "program": "dft", "known_error": "In our tests of r²SCAN on semiconductors and insulators without moments, the bulk modulus was typically 6% from the measured one (167 crystals), and the shear modulus 4%, mostly too high (57)."}, "notes": ["The constants are the independent ones, in Voigt's notation, with x along a and y in the plane of a and b.", "The first three moduli are a polycrystal's, as Hill's means of Reuss's and Voigt's bounds, and they give the sound speeds and the Debye temperature. The hydrostatic bulk modulus is a single crystal's, in the limit of zero pressure. The minimum conductivity is Cahill's estimate of what vibrations alone would carry in the same solid fully disordered, at high temperature, and isn't the crystal's.", "An elastically stable crystal can still have unstable vibrations.", "The remaining notes are on the crystal's structure and ground state.", "The gap of an oxide of Zn, Cd, In or tetravalent Sn in r²SCAN is often half the real one."], "values": {"bulk_modulus_GPa": 175, "shear_modulus_GPa": 87.9, "young_modulus_GPa": 226, "poisson_ratio": 0.28, "elastically_stable": true, "elastic_constants_GPa": {"C11": 312, "C12": 133, "C13": 93.5, "C22": 310, "C23": 94.2, "C33": 313, "C44": 75.7, "C55": 75.6, "C66": 88.8, "C14": -0.2, "C15": 0.1, "C16": 0.1, "C24": -1.0, "C25": 0.0, "C26": -0.1, "C34": -3.5, "C35": 0.1, "C36": -0.3, "C45": -0.8, "C46": 0.0, "C56": -1.0}, "density_g_per_cm3": 5.98, "hydrostatic_bulk_modulus_GPa": 175, "bulk_modulus_bounds_GPa": [175, 175], "shear_modulus_bounds_GPa": [86.8, 89.0], "universal_anisotropy_index": 0.13, "bulk_over_shear_modulus": 1.99, "young_moduli_along_x_y_z_GPa": [245, 243, 274], "linear_compressibilities_along_x_y_z_per_TPa": [1.8, 1.81, 2.11], "longitudinal_sound_speed_km_per_s": 6.99, "transverse_sound_speed_km_per_s": 3.83, "mean_sound_speed_km_per_s": 4.27, "debye_temperature_K": 563, "minimum_lattice_thermal_conductivity_W_per_m_K": 1.6}, "structure": {"cell": {"a": 6.407, "b": 6.407, "c": 10.395, "alpha": 89.85, "beta": 89.96, "gamma": 60.01}, "sites": [["Zn", "1a", 0, 0, 0], ["Zn", "1a", 0.1612, 0.1765, 0.7457], ["Zn", "1a", 0.4941, 0.011, 0.9996], ["Zn", "1a", 0.6654, 0.6676, 0.2415], ["Ga", "1a", 0.0084, 0.4957, 0.9902], ["Ga", "1a", 0.1658, 0.1701, 0.2351], ["Ga", "1a", 0.1679, 0.6593, 0.7366], ["Ga", "1a", 0.1688, 0.664, 0.2368], ["Ga", "1a", 0.4964, 0.4934, 0.9916], ["Ga", "1a", 0.4988, 0.5008, 0.4819], ["Ga", "1a", 0.5087, 0.9958, 0.4805], ["Ga", "1a", 0.6632, 0.171, 0.235], ["Ga", "1a", 0.6634, 0.1731, 0.7357], ["Ga", "1a", 0.6726, 0.6586, 0.7364], ["Ga", "1a", 0.9952, 0.5099, 0.4811], ["Ga", "1a", 0.9954, 0.995, 0.4827], ["O", "1a", 0.1663, 0.1653, 0.5441], ["O", "1a", 0.5125, 0.9933, 0.788], ["O", "1a", 0.6707, 0.6562, 0.038], ["O", "1a", 0.9936, 0.9939, 0.786], ["N", "1a", 0.0072, 0.4969, 0.3005], ["N", "1a", 0.1594, 0.1763, 0.0499], ["N", "1a", 0.1672, 0.6665, 0.5505], ["N", "1a", 0.1703, 0.6598, 0.0501], ["N", "1a", 0.4945, 0.0098, 0.2996], ["N", "1a", 0.4957, 0.4973, 0.3], ["N", "1a", 0.4989, 0.5015, 0.7996], ["N", "1a", 0.6647, 0.1745, 0.0502], ["N", "1a", 0.666, 0.1676, 0.5506], ["N", "1a", 0.6657, 0.6665, 0.5498], ["N", "1a", 0.9934, 0.5125, 0.8013], ["N", "1a", 0.9998, 0.0005, 0.2998]], "relaxed_in": "r²SCAN", "starting_structure": "a calculated one from the Open Quantum Materials Database"}, "ground_state": {"method": "r²SCAN", "program": "dft", "energy_above_hull_meV_per_atom": 58, "magnetic_order": "none"}, "run_times": {"this_property": ["r²SCAN relaxation in a fixed cell for the elastic constants, 13 runs (32 atoms, 168 k-points): from 80 s (3 steps) to 6.3 min (5 steps) on 16 vCPUs, summing to 33 min."]}}